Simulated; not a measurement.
{"formula": "CaSn2S3", "space_group": "P-3m1", "property": "lattice thermal conductivity", "of": {"temperature_K": 300}, "method": {"name": "harmonic phonons by finite displacements in r²SCAN", "program": "Our DFT code for the forces and phonopy 4.13 for the interpolation, with our own scripts for the force constants and sums", "known_error": "In our tests of r²SCAN, 11 of 136 crystals with a measured structure had an imaginary mode, and in 7 crystals whose lowest mode was at 20i to 73i cm⁻¹, VASP's lay within 9 cm⁻¹ of it."}, "notes": ["The values leave out spin–orbit coupling."], "caution": "Some of these results are doubtful; see the notes after them.", "structure": {"cell": {"a": 4.093, "c": 10.107}, "sites": [["Ca", "1a", 0, 0, 0], ["Sn", "2d", "1/3", "2/3", 0.3322], ["S", "1b", 0, 0, 0.5], ["S", "2d", "1/3", "2/3", 0.8407]], "relaxed_in": "r²SCAN", "starting_structure": "a calculated one from the Open Quantum Materials Database"}, "values": {"conductivity_W_per_m_K": null}, "ground_state": {"method": "r²SCAN", "program": "our DFT code", "energy_above_hull_meV_per_atom": 101, "magnetic_order": "none"}, "notes_on_the_results": {"notes": ["No conductivity was calculated, since the Boltzmann equation needs every phonon to be real.", "There are imaginary modes at 5 of the 8 wavevectors that were calculated. The lowest calculated mode is 51i cm⁻¹ at K. It has 53% of its kinetic energy on Sn and 43% on S. S moves furthest. So the crystal would distort at 0 K, unless zero-point motion prevents it. Heat can make such a structure stable, which harmonic phonons can't show.", "The remaining notes are on the crystal's structure and ground state.", "Another structure of this formula, one from Alexandria in space group I4/mmm, lies 26 meV per atom below the crystal.", "At its size, the gap in r²SCAN is typically 20 to 40% too narrow, by our tests, and can be under half the real one."]}, "run_times": {"this_property": ["Our DFT code, r²SCAN single point (6 atoms, 432 k-points): 13 s on 4 vCPUs (Intel Xeon).", "Our DFT code, r²SCAN single point, 41 runs: from 9 s (6 atoms, 432 k-points) to 2.1 min (36 atoms, 72 k-points) on 16 vCPUs (Intel Xeon), summing to 30 min.", "Our DFT code, r²SCAN DFPT permittivity and Born charges with their ground state (6 atoms, 243 k-points, further k-points of its own for the field's response): 28 s on 16 vCPUs (Intel Xeon).", "phonopy, phonon spectrum and thermal properties from given force constants (6 atoms): 2 s on 4 vCPUs (AMD EPYC).", "phonopy, phonon density of states from given force constants (6 atoms): 2 s on 4 vCPUs (AMD EPYC).", "Together these used 8.0 vCPU-hours."]}}